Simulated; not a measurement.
{"formula": "CuAu6Zn8", "space_group": "R-3", "property": "optical response and colour of a metal", "method": {"name": "r²SCAN", "program": "dft", "known_error": "In our tests on 21 metals, its reflectance near 633 nm missed the measured one by 4 percentage points in the median, but by 19 to 28 in copper, TiN and AuAl₂, and in an earlier test by 38 in VN."}, "notes": ["The spectrum is that of independent particles, without local fields or spin–orbit coupling. The free electrons' damping isn't calculated, but taken as 0.1 eV. The transitions between bands are smeared by 0.1 eV, and their lifetimes, which would smooth peaks and dips, are left out.", "A reflectance is a flat surface's at normal incidence, and the colour is that of its mirror reflection in daylight. They and ε are means over polarisations. The film is free-standing and has that mean ε, and the sunlight is AM1.5G. The sphere is far smaller than the wavelength, and a value for a range is a mean over photon energy.", "r²SCAN puts the filled d bands of Au too high, so any transitions from them begin too low, in a true metal by some tenths of an eV.", "The lowest plasmon is taken as the first energy at which ε₁ rises through zero with an ε₂ under 2, or under 5 if that zero is sharp."], "structure": {"cell": {"a": 7.444, "c": 15.995}, "sites": [["Cu", "3a", 0, 0, 0], ["Au", "18f", 0.0002, 0.3349, 0.6108], ["Zn", "6c", 0, 0, 0.3358], ["Zn", "18f", 0.0011, 0.3307, 0.1181]], "relaxed_in": "r²SCAN", "starting_structure": "a calculated one from the Alexandria database"}, "values": {"unscreened_plasma_energy_of_free_electrons_eV": 6.84, "least_unscreened_plasma_energy_over_polarisations_eV": 6.76, "polarisation_of_plasmon_and_onset": "none, as they are those of the mean ε", "lowest_plasmon_eV": null, "interband_onset_eV": null, "reflectance_percent": {"450 nm": 60, "550 nm": 68, "633 nm": 66, "650 nm": 67}, "permittivity_at_633_nm": {"ε1": -11, "ε2": 14}, "interband_ε2": {"0.5 eV": 54, "0.75 eV": 35, "1 eV": 26, "1.25 eV": 16, "1.5 eV": 11, "2 eV": 14, "3 eV": 8.5, "5 eV": 4.6}, "plasmonic_quality_−ε1/ε2_at_633_nm": 0.73, "colour_CIELAB": {"L*": 86, "a*": -3, "b*": 5, "C*": 6}, "sunlight_absorbed_by_an_opaque_piece_percent": 24, "daylight_through_a_10_nm_film_percent": 28, "width_of_hyperbolic_range_eV": 0.0, "absorption_of_a_small_sphere_in_water_um2_per_um3": {"400 to 700 nm": 21, "700 to 1350 nm": 3.0}, "mean_interband_ε2_from_800_to_2500_nm": 26}, "ground_state": {"method": "r²SCAN", "program": "dft", "energy_above_hull_meV_per_atom": 34, "magnetic_order": "none"}, "notes_on_the_results": {"notes": ["The free electrons' plasma energy is 6.84 eV (6.8 across c and 7.0 along c). The mean ε₁ first rises through zero at 7.83 eV, but with an ε₂ of 2.3 that is too damped to count as a plasmon. With such a loss a zero counts only if its width is under a fifth of its energy, and this one's width is 5.72 eV. The mean ε has no plasmon up to 22 eV.", "Up to 8 eV, the mean ε₂ of the transitions between bands has a local peak of 14 at 2.1 eV. It is already over 1 at 0.3 eV, the lowest energy that is looked at, so no onset is given.", "At 633 nm, depending on the polarisation, it reflects 66% across c and 68% along c, a contrast of 2 points.", "The absorption of a small sphere of it in water has no strong, clear peak between 0.5 and 5 eV, but rises to 115 μm² per μm³ by 5 eV. The sphere's plasmon needs ε₁ near −3.5 and a small ε₂.", "From 7.62 eV to 7.93 eV, ε₁ is negative for one polarisation and positive for another. But to count as hyperbolic it has to be larger in size than ε₂ in both, and no such range is 0.05 eV wide. Within that stretch it comes nearest at 7.78 eV, where ε is −0.12 + 2.3i across c and 0.11 + 2.3i along c."]}, "run_times": {"this_property": ["r²SCAN single point with independent-particle optics (15 atoms, 324 k-points, 192 bands, k·p interpolation between the k-points): 44 s on 16 vCPUs (AMD EPYC)."]}}